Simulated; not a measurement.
{"formula": "La3ZnSi3", "space_group": "Imm2", "property": "electric field gradients and quadrupole couplings", "method": {"name": "r²SCAN", "program": "dft", "known_error": "In our tests on 74 crystals, none a known magnet or with a U, 83 quadrupole couplings lay typically 10% from the measured ones, but small ones can be far off, and in four salts with nearly degenerate d orbitals Fe's Mössbauer splittings were mostly 1.6 to 3 times too large."}, "notes": ["The gradients are for atoms at rest. Vzz is the tensor's principal value of largest size. A coupling is the size of eQVzz/h, for the isotope's tabulated quadrupole moment Q (Stone, IAEA, INDC(NDS)-0833, 2021). A site's number counts its element's sites in the structure's order.", "The gradients are those of the magnetic state, whose order, uneven filling of the orbitals or slight distortion can give a site a gradient or an asymmetry that the structure's symmetry forbids. Where it makes a site's atoms differ, the largest is given. An NQR line leaves out the hyperfine field of that order, which would split it.", "The remaining notes are on the crystal's structure and ground state.", "r²SCAN can give a metal moments that are too large, or that the real one lacks, and can choose the wrong order."], "caution": "Some of these results are doubtful; see the notes after them.", "structure": {"cell": {"a": 4.085, "b": 4.49, "c": 18.725}, "sites": [["La", "2a", 0, 0, 0], ["La", "2a", 0, 0, 0.3711], ["La", "2b", 0, 0.5, 0.6815], ["Zn", "2b", 0, 0.5, 0.2502], ["Si", "2a", 0, 0, 0.5482], ["Si", "2a", 0, 0, 0.8203], ["Si", "2b", 0, 0.5, 0.1216]], "relaxed_in": "r²SCAN", "starting_structure": "a calculated one from the Alexandria database"}, "values": {"sites": {"La1": {"Vzz_1e21_V_per_m2": 2.62, "asymmetry": 0.47, "Vzz_axis": "along b", "isotope": "139La", "quadrupole_coupling_size_MHz": 13.1, "highest_NQR_line_MHz": 2.74}, "La2": {"Vzz_1e21_V_per_m2": -2.69, "asymmetry": 0.87, "Vzz_axis": "along a", "isotope": "139La", "quadrupole_coupling_size_MHz": 13.4, "highest_NQR_line_MHz": 2.64}, "La3": {"Vzz_1e21_V_per_m2": -3.87, "asymmetry": 0.05, "Vzz_axis": "along a", "isotope": "139La", "quadrupole_coupling_size_MHz": 19.3, "highest_NQR_line_MHz": 4.13}, "Zn": {"Vzz_1e21_V_per_m2": 2.95, "asymmetry": 0.4, "isotope": "67Zn", "quadrupole_coupling_size_MHz": 8.69, "highest_NQR_line_MHz": 2.53}, "Si1": {"Vzz_1e21_V_per_m2": -2.84, "asymmetry": 0.93}, "Si2": {"Vzz_1e21_V_per_m2": -0.98, "asymmetry": 0.5}, "Si3": {"Vzz_1e21_V_per_m2": 2.87, "asymmetry": 0.93}}}, "ground_state": {"method": "r²SCAN", "program": "dft", "energy_above_hull_meV_per_atom": 17, "magnetic_order": "antiferromagnetic"}, "notes_on_the_results": {"notes": ["At Zn, Si1, Si2 and Si3, a coarser mesh of k-points may change the gradient by up to a quarter, or by 0.04 × 10²¹ V/m² where it is small.", "Where the asymmetry is near 1, Vzz's sign and axis say little."]}, "run_times": {"this_property": ["r²SCAN single point with electric field gradients, 2 runs (14 atoms, spin-polarised): 47 s (252 k-points) and 66 s (576 k-points) on 16 vCPUs (AMD EPYC)."]}}